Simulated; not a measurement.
{"formula": "CH4I", "space_group": "Ama2", "property": "band gap", "method": {"name": "HSE06, without phonons or spin–orbit coupling, but for the values that name the coupling", "program": "dft", "known_error": "In our tests HSE06 closed several narrow gaps, of up to 0.3 eV, and an optical one of 0.75 eV. A zero can also be false where the real crystal has a lower symmetry."}, "notes": ["The calculation keeps the crystal's symmetry, so it could miss a gap that needs orbitals or charges to order, or atoms to pair."], "structure": {"cell": {"a": 14.097, "b": 5.162, "c": 4.287}, "sites": [["C", "4b", 0.25, 0.0673, 0], ["H", "4b", 0.25, 0.109, 0.2477], ["H", "4b", 0.25, 0.2475, 0.8717], ["H", "8c", 0.187, 0.456, 0.4406], ["I", "4a", 0, 0, 0.4681]], "relaxed_in": "r²SCAN+rVV10", "starting_structure": "a calculated one from the Alexandria database"}, "values": {"band_gap_eV": 0.0, "band_gap_with_spin_orbit_eV": 0.0}, "ground_state": {"method": "r²SCAN+rVV10", "program": "dft", "energy_above_hull_meV_per_atom": 56, "band_gap_eV": 0.0, "band_gap_with_spin_orbit_eV": 0.0, "magnetic_order": "none"}, "notes_on_the_results": {"notes": ["When HSE06 is made self-consistent with spin–orbit coupling, there is still no gap."]}, "run_times": {"this_property": ["HSE06 single point with band energies (12 atoms, 98 k-points, bands at 10 k-points): 15 s on 16 vCPUs (AMD EPYC).", "r²SCAN+SOC single point with band energies (12 atoms, 200 k-points, with a search for the band edges over many further k-points): 21 s on 16 vCPUs (Intel Xeon).", "HSE06+SOC single point with band energies (12 atoms, 98 k-points, bands at 4 k-points): 3.3 min on 16 vCPUs (Intel Xeon).", "r²SCAN single point (12 atoms, 64 k-points): 7 s on 4 vCPUs (Intel Xeon).", "r²SCAN single point (12 atoms, 600 k-points): 18 s on 16 vCPUs (Intel Xeon).", "r²SCAN single point with band energies (12 atoms, 288 k-points, bands at 278 k-points): 14 s on 16 vCPUs (Intel Xeon).", "Together these used 71 vCPU-minutes."]}}